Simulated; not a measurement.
{"formula": "Mg4Pt2Au", "space_group": "R-3m", "property": "relaxed structure and formation energy", "method": {"name": "r²SCAN", "program": "our DFT code", "known_error": "On alloys and other crystals with few anions or none in our tests, it missed measured formation enthalpies by 0.05 eV per atom and volumes by 1.5% on average. Its competing phases and elements may have used any of our builds. Put on one zero, their energies agreed within 0.13 meV per atom in nine of ten, but about one magnetic run in fifty ended in another state."}, "notes": ["A learned potential took the relaxation's first steps, and DFT finished it. No distortion of lower symmetry was looked for, except any that an order of spins or orbitals brings, so the crystal may be unstable against one.", "The values with spin–orbit coupling rest on a further run, with no atom moved. All the others leave it out. In our tests on six compounds, our DFT code and VASP differed by 0.01 eV per atom on average in the coupling's effect on the formation energy.", "The hull is built from a list of measured and predicted phases of these elements, in the same method. Most of those were relaxed by a learned potential and then loosely by DFT, which in a few left the potential's cell as it was.", "In our tests the cohesive energies of 22 transition metals missed by 0.4 eV per atom on average, and a compound carries its elements' errors in proportion.", "The states at the Fermi level are averaged over about 0.1 eV.", "A label such as Mg1 counts that element's sites, in the structure's order.", "The formation energy is relative to hcp Mg, fcc Pt and fcc Au.", "Our list of phases has no other structure of this formula, so none was compared."], "structure": {"cell": {"a": 4.499, "c": 21.413}, "sites": [["Mg", "6c", 0, 0, 0.1302], ["Mg", "6c", 0, 0, 0.3844], ["Pt", "6c", 0, 0, 0.2544], ["Au", "3a", 0, 0, 0]], "relaxed_in": "r²SCAN", "before_relaxation": {"source": "a calculated one from the Alexandria database", "space_group": "R-3m", "cell": {"a": 4.548, "c": 21.537}, "sites": [["Mg", "6c", 0, 0, 0.13], ["Mg", "6c", 0, 0, 0.3846], ["Pt", "6c", 0, 0, 0.2541], ["Au", "3a", 0, 0, 0]]}}, "values": {"formation_energy_eV_per_atom": -0.731, "energy_above_hull_meV_per_atom": 29, "cohesive_energy_eV_per_atom": 3.82, "band_gap_eV": 0.0, "states_at_fermi_level_per_eV_per_atom": 0.36, "unenhanced_sommerfeld_coefficient_mJ_per_K2_per_mol_of_atoms": 0.84, "density_g_per_cm3": 9.08, "volume_Å3_per_atom": 17.88, "magnetic_order": "none", "formation_energy_with_spin_orbit_eV_per_atom": -0.708, "band_gap_with_spin_orbit_eV": 0.0, "states_at_fermi_level_with_spin_orbit_per_eV_per_atom": 0.33, "dimensions_of_bonding": 3, "is_polar": false, "nearest_neighbours_Å": {"Mg–Pt": 2.66, "Mg–Au": 2.79}, "neighbours": {"Mg1": "4 Pt (1 at 2.66 and 3 at 2.82 Å), 1 Au at 2.79 Å and 6 Mg (3 at 3.03 and 3 at 3.10 Å)", "Mg2": "4 Pt (3 at 2.67 and 1 at 2.78 Å), 3 Au at 2.82 Å and 3 Mg at 3.10 Å", "Pt": "8 Mg at 2.66 to 2.82 Å and 3 Au at 3.10 Å", "Au": "8 Mg (2 at 2.79 and 6 at 2.82 Å) and 6 Pt at 3.10 Å"}, "lowest_mixture_of_other_formulas": [{"formula": "Mg3Pt2", "space_group": "C2/c", "share_of_atoms": 0.714, "formation_energy_eV_per_atom": -0.82, "structure_is_from": "our own calculations"}, {"formula": "MgAu", "space_group": "Pm-3m", "share_of_atoms": 0.286, "formation_energy_eV_per_atom": -0.61, "structure_is_from": "the Materials Project"}], "energy_above_that_mixture_meV_per_atom": 29}, "notes_on_the_results": {"notes": ["No lower state came from starting with parallel spins."]}, "run_times": {"relaxation_and_ground_state": ["The learned potential PET-MAD, first guess at the structure, which DFT may not use (7 atoms): 15 s on 4 vCPUs (AMD EPYC).", "Our DFT code, r²SCAN single point, 5 runs (7 atoms): from 6 s (256 k-points, light settings) to 13 s (864 k-points) on 4 vCPUs (AMD EPYC), summing to 44 s.", "Our DFT code, r²SCAN relaxation (7 atoms, 338 k-points, 5 steps): 16 s on 4 vCPUs (AMD EPYC).", "Our DFT code, r²SCAN single point with band energies (7 atoms, 392 k-points, bands at 180 k-points): 20 s on 4 vCPUs (AMD EPYC).", "Our DFT code, r²SCAN single point with density of states (7 atoms, 196 k-points, 1,568-point k-mesh for the density of states): 13 s on 4 vCPUs (AMD EPYC).", "Our DFT code, r²SCAN+SOC single point with density of states (7 atoms, 196 k-points, 1,568-point k-mesh for the density of states): 14 s on 16 vCPUs (AMD EPYC).", "Together these used 11 vCPU-minutes."]}}